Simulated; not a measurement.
{"formula": "Sr2MgRh4Sn3", "space_group": "P-4m2", "property": "orbital make-up of the electronic states", "method": {"name": "r²SCAN, with Löwdin's projections of the states", "program": "our DFT code", "known_error": "In our tests on 61 crystals, our DFT code and VASP agreed within 0.05 eV on a centre and 1 point on a share nine times in ten, but another choice of orbitals often changes a share by 10 to 60% of itself, and typically moves a centre by 0.1 eV, or by 0.3 for an early metal's d and 0.7 for a metal's p."}, "notes": ["Our DFT code projects the states on free atoms' orbitals, made orthogonal by Löwdin's method, and our own script averages over energy, so counts and shares are approximate.", "A shell's centre is the mean energy of the middle 80% of its filled states, over all its element's atoms, and its marks are the means around their 10% and 90% points. Its count includes its share of the bonds, so a formally empty shell has one too.", "Energies are from the Fermi level, and states are counted down to −12 eV, or −17 for Sn 5s and Sn 5p. A shell may have gaps between its marks, so its centre is a mean and needn't be a level. Weight in a distant band can pull a mark far out, and the centre too.", "Densities of states are of both spins, and are converged to about 5%, except beside narrow peaks and in dips. Those at the Fermi level are averaged over about 0.1 eV, so beside a steep edge they take in its tail.", "The rest of the states lies in shells that aren't named, such as most elements' outer s, or in no orbital, as between the atoms. Most metals' empty p shells aren't projected on, so their neighbours' counts and shares take in part of that weight.", "The empty d shell of Sr is projected on for the shares, and not for the counts.", "The d shell of Sr is wide enough to take in part of the neighbours' states, so its weight at the Fermi level can be too high.", "These states are calculated without spin–orbit coupling, which would split Sn 5p."], "values": {"filled_shells": {"Rh 4d": {"electrons_per_atom": 8.7, "centre_eV": -2.24, "lower_mark_eV": -3.7, "upper_mark_eV": -1.2}, "Sn 5s": {"electrons_per_atom": 1.5, "centre_eV": -7.9, "lower_mark_eV": -8.7, "upper_mark_eV": -4.0}, "Sn 5p": {"electrons_per_atom": 2.9, "centre_eV": -3.03, "lower_mark_eV": -4.5, "upper_mark_eV": -0.7}}, "states_at_the_fermi_level_per_eV_per_atom": 0.43, "mean_states_per_eV_per_atom_in_ranges_from_the_fermi_level": {"−1.5 to 0 eV": 0.57, "−0.3 to 0 eV": 0.41, "0 to 0.3 eV": 0.46, "0 to 1.5 eV": 0.54}, "shares_at_the_fermi_level_percent": {"Rh 4d": 38, "Sn 5p": 29, "Sr 4d": 17, "Sn 5s": 4, "the rest": 13}, "states_at_the_fermi_level_per_eV_per_atom_of_its_element": {"Sr 4d": 0.35, "Rh 4d": 0.41, "Sn 5s": 0.051, "Sn 5p": 0.41}}, "structure": {"cell": {"a": 4.456, "c": 10.977}, "sites": [["Sr", "2g", 0, 0.5, 0.2539], ["Mg", "1a", 0, 0, 0], ["Rh", "1c", 0.5, 0.5, 0.5], ["Rh", "1d", 0, 0, 0.5], ["Rh", "2g", 0, 0.5, 0.8672], ["Sn", "1b", 0.5, 0.5, 0], ["Sn", "2g", 0, 0.5, 0.6259]], "relaxed_in": "r²SCAN", "starting_structure": "a calculated one from the Alexandria database"}, "ground_state": {"method": "r²SCAN", "program": "our DFT code", "energy_above_hull_meV_per_atom": 34, "magnetic_order": "none"}, "notes_on_the_results": {"notes": ["Within 1.5 eV of the Fermi level the density of states, per eV and atom and averaged over about 0.1 eV, is highest (1.42) at the lower end of that range. Within 1.5 eV of the Fermi level it is lowest (0.37) at −0.65 eV."]}, "run_times": {"this_property": ["Our DFT code, r²SCAN single point with density of states, 2 runs (10 atoms, 256 k-points, 1,350-point k-mesh for the density of states): 35 to 38 s each on 16 vCPUs (AMD EPYC).", "Of these, the runs added for the analysis of the shells (methods run: r²SCAN) used 10 vCPU-minutes.", "Of these, the runs added for the analysis of the Fermi level (methods run: r²SCAN) used 9.3 vCPU-minutes.", "A calculation may also rest on runs that weren't added for it."]}}